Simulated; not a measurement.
{"formula": "CsTmZnSe3", "space_group": "Cmcm", "property": "large polarons", "method": {"name": "r²SCAN+rVV10, by Fröhlich's model and Feynman's solution of it, from the band masses, the Born charges and the vibrations at Γ, with the response to a field in r²SCAN", "program": "our DFT code", "known_error": "In our tests on six simple semiconductors and halides, the electrons' coupling lay within 20% of the value that follows from measurements in five (listed by Devreese, arXiv:cond-mat/0004497) and was half of it in CuCl (whose measured phonon we took from memory), and holes, edges of d or f bands and compounds of Pb, Bi or Po weren't tested; none of those tests used our PAW files with 4f in the core."}, "notes": ["Spin–orbit coupling is left out. Where an edge is made of the levels of Se, other than s levels, it can change that carrier's mass severalfold, and the other values change with the mass.", "With 4f held in the core, the band edges are those of the other electrons, and the real crystal may have a 4f level between them.", "Masses are in electron masses, at the polar phonons' energy from each band edge, and α is the Fröhlich coupling. The model leaves out short-range forces, which can trap a carrier whatever its α.", "Here k is in the reciprocal vectors of the cell that is given.", "The remaining notes are on the crystal's structure and ground state.", "Tm is calculated as trivalent, with its 4f electrons held in the core, so their moment and levels are left out. Its PAW file is pslibrary's, regenerated with an added f projector that was set by agreement with VASP.", "Tm's empty 4f level may really lie below the conduction band, and narrow the gap.", "The gap in r²SCAN+rVV10 is usually too narrow, unless a real 4f level lies inside it."], "structure": {"cell": {"a": 4.08, "b": 15.806, "c": 10.761}, "sites": [["Cs", "4c", 0, 0.2583, 0.25], ["Tm", "4a", 0, 0, 0], ["Zn", "4c", 0, 0.5407, 0.25], ["Se", "4c", 0, 0.946, 0.25], ["Se", "8f", 0, 0.3822, 0.5556]], "relaxed_in": "r²SCAN+rVV10", "starting_structure": "a measured one from the Crystallography Open Database"}, "values": {"electron_frohlich_coupling": 2.07, "electron_polaron_binding_meV": 45, "electron_polaron_mass_m_e": 0.89, "hole_frohlich_coupling": 2.22, "hole_polaron_binding_meV": 48, "hole_polaron_mass_m_e": 1.1, "mean_longitudinal_polar_phonon_meV": 21}, "ground_state": {"method": "r²SCAN+rVV10", "program": "our DFT code", "energy_above_hull_meV_per_atom": 0, "magnetic_order_without_4f_moments": "none"}, "notes_on_the_results": {"notes": ["ε∞ is 5.05 and ε₀ is 10.3, and 1/ε∞ − 1/ε₀, as a mean over directions, is 0.0993. The longitudinal polar modes that screen most lie between 12 and 30 meV.", "Electrons, at the zone-boundary point k = (0, 1, 0): the conductivity mass is 0.52, and α uses ⟨√m⟩² = 0.66. Summed over the polar modes, α is 2.07, and with a mean phonon of 21 meV the length √(ħ/2mω) is 16.5 Å. The polaron is bound by 45.0 meV, and its mass is 0.89. With the band's anisotropy, the coupling is taken to add to the polaron's mass as α = 2.65 would in a round band. By direction and band, the masses run from about 0.24 to 1.5 or more, so one mass stands for them only roughly. Another valley at Γ, 0.07 eV further from the gap, is left out.", "Holes, at Γ: the conductivity mass is 0.52, and α uses ⟨√m⟩² = 0.76. Summed over the polar modes, α is 2.22, and with a mean phonon of 21 meV the length √(ħ/2mω) is 15.5 Å. The polaron is bound by 48.0 meV, and its mass is 1.1. With the band's anisotropy, the coupling is taken to add to the polaron's mass as α = 3.34 would in a round band. By direction and band, the masses run from about 0.19 to 2.7 or more, so one mass stands for them only roughly."]}, "run_times": {"this_property": ["Our DFT code, r²SCAN+rVV10 finite-difference Γ-point phonons with their ground state (12 atoms, 81 k-points): 7.5 min on 16 vCPUs (Intel Xeon).", "Our DFT code, r²SCAN DFPT permittivity and Born charges with their ground state (12 atoms, 81 k-points, 768-point k-mesh for the field's response in a reduced basis): 7.5 min on 16 vCPUs (AMD EPYC).", "Our DFT code, r²SCAN+rVV10 single point with band energies, 2 runs (12 atoms, 48 k-points, bands at 56 k-points): 7 to 12 s each on 16 vCPUs.", "Our DFT code, r²SCAN+rVV10 single point with band energies, 2 runs (12 atoms, 48 k-points, bands at 4 k-points): 8 s each on 4 vCPUs (AMD EPYC).", "Together these used 4.1 vCPU-hours."]}}